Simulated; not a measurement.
{"material": "amorphous Ta₅₃Bi₄₇ oxide", "nominal_atomic_percent": {"Bi": 15.51, "O": 67.0, "Ta": 17.49}, "how_its_cells_were_made": "The learned potential PET-MAD-S 1.6 cooled 6 melts of about 101 atoms (starting temperature 4100 to 4500 K) at 91 to 99 K/ps, with its pressure corrected to DFT's, to 45% of their starting temperature, and then to 300 K in a few ps. VASP, in r²SCAN+rVV10 without spin, then relaxed each glass's atoms and volume at 0 K. Springs kept the hot anions from pairing. So fast a quench leaves more disorder than a real glass has, and the composition may really crystallise or unmix.", "cell": "Number 5 of 6. One cell's values scatter about the glass's.", "atoms_in_the_cell": {"Bi": 15, "O": 65, "Ta": 17}, "structure": {"method": "A learned potential's quench, last relaxed in r²SCAN+rVV10 by our DFT code.", "cubic_cell_side_angstrom": 11.308, "positions_angstrom": {"Bi": [[4.12, 6.33, 7.86], [3.3, 1.01, 2.53], [5.42, 9.79, 4.27], [8.75, 10.58, 1.87], [10.47, 10.25, 8.64], [3.4, 8.49, 1.26], [0.04, 6.15, 2.37], [1.26, 0.59, 5.68], [1.72, 4.66, 5.7], [5.05, 3.09, 11.3], [11.29, 2.26, 2.49], [5.42, 3.25, 6.62], [7.38, 7.84, 6.51], [8.37, 4.6, 0.96], [2.93, 11.0, 8.89]], "O": [[3.54, 9.68, 5.76], [1.59, 1.11, 1.21], [0.9, 9.43, 5.34], [4.61, 10.15, 1.67], [2.62, 1.76, 9.12], [8.37, 0.72, 3.65], [7.45, 3.14, 7.6], [3.82, 3.02, 2.01], [9.77, 9.83, 6.55], [9.6, 9.6, 4.05], [8.49, 8.16, 9.79], [7.58, 5.64, 2.7], [6.92, 5.06, 10.66], [10.82, 11.21, 2.07], [1.71, 9.53, 1.88], [1.0, 11.02, 7.91], [3.06, 6.83, 9.71], [4.28, 1.09, 0.4], [6.55, 8.38, 2.82], [9.25, 6.57, 0.74], [3.46, 4.55, 4.39], [7.13, 10.47, 8.41], [9.98, 4.4, 3.02], [5.57, 7.76, 5.2], [7.33, 9.97, 11.3], [0.81, 7.36, 4.1], [5.47, 1.52, 7.75], [10.88, 7.27, 8.95], [5.07, 9.68, 10.3], [9.8, 4.78, 6.03], [1.41, 2.58, 6.61], [10.56, 0.84, 5.27], [2.13, 10.22, 10.64], [9.16, 0.65, 8.94], [6.52, 3.12, 1.64], [9.51, 5.03, 9.46], [1.7, 1.77, 3.83], [4.8, 5.97, 2.67], [6.61, 0.41, 1.91], [2.28, 6.35, 1.67], [1.32, 4.28, 2.62], [7.76, 3.34, 4.22], [10.73, 3.06, 0.4], [3.16, 4.36, 7.33], [2.59, 6.87, 6.14], [7.25, 9.94, 5.35], [8.2, 2.78, 9.83], [6.37, 0.98, 10.19], [8.9, 1.1, 0.68], [9.62, 6.83, 4.12], [6.08, 7.85, 8.29], [1.86, 4.22, 10.03], [3.53, 8.28, 3.43], [5.66, 4.75, 8.3], [7.2, 5.93, 5.15], [11.11, 2.5, 9.04], [0.55, 4.88, 7.76], [11.07, 0.3, 10.56], [0.46, 6.46, 11.24], [8.15, 5.97, 7.72], [7.99, 0.87, 6.62], [5.44, 1.66, 4.18], [10.3, 7.32, 6.56], [3.79, 4.91, 0.46], [10.73, 9.11, 0.15]], "Ta": [[10.12, 7.52, 10.69], [2.23, 5.76, 10.95], [9.87, 1.85, 10.56], [10.59, 8.34, 5.0], [3.23, 4.75, 2.53], [7.61, 4.58, 8.95], [10.23, 5.83, 7.81], [1.43, 3.08, 8.51], [6.25, 6.72, 3.53], [5.69, 11.05, 0.32], [6.9, 1.98, 3.18], [7.33, 1.29, 8.5], [8.84, 5.0, 4.46], [2.48, 8.36, 5.0], [8.89, 11.15, 5.4], [6.81, 9.13, 9.57], [0.77, 10.71, 0.69]]}}, "density": {"method": "The volume that VASP's r²SCAN+rVV10 gave after the learned potential's quench.", "known_error": "It was 4% from the measured density (root mean square) in 45 oxide glasses and dense films.", "g_per_cm3": 8.33}, "thermal_conductivity": {"method": "Calculated by the harmonic theory of Allen and Feldman, in r²SCAN+rVV10 without spin, by our plane-wave PAW DFT code. That relaxed the cell's atoms again at its volume, to 0.003 eV/Å, and found its force constants by perturbation theory, at 500 eV and Γ. They were interpolated to 4×4×4 wavevectors, with the long-ranged forces of the Born charges. A mode's diffusivity sums its couplings to the others by the heat flux, and we gave that sum's delta function a Gaussian's standard deviation of 0.97 meV, which is four spacings of the lower half of the modes. The modes have Bose–Einstein statistics, and the structure is frozen at every temperature. Anharmonicity, the long free paths of sound waves, any electrons' heat and a film's interfaces are left out.", "known_error": "It usually reads low, and it failed its check on films. For about 55 bulk oxide glasses at room temperature, it gave a median 0.8 of the measured value, and 0.65 to 1.1 for eight in ten. About a quarter of those were measured as diffusivities, which we multiplied by our own heat capacities. For 19 oxide and nitride films the median was 0.8 too, but that range was 0.5 to 1.6, and it predicted the changes between one laboratory's films no better than assuming none. In–Zn and In–Ga–Zn oxides read 0.45 to 0.75, and no oxide of Hf or Zr could be checked. Other temperatures are nearly unchecked, and the cold values can be much lower still, as Si₃N₄'s was at 100 K.", "at_300_k_w_per_m_k": 0.62, "along_x_y_and_z_at_300_k_w_per_m_k": [0.636, 0.611, 0.612], "by_temperature_w_per_m_k": {"100 K": 0.322, "150 K": 0.433, "200 K": 0.516, "250 K": 0.576, "300 K": 0.62, "400 K": 0.674, "500 K": 0.705, "600 K": 0.724}}, "dielectric_response": {"method": "Perturbation theory in r²SCAN+rVV10 by our DFT code, on a shifted 2×2×2 mesh, with the ions' part from the harmonic modes at Γ. One soft mode can dominate that part in a cell.", "known_error": "These weren't themselves checked against measurements. In 356 oxide cells both constants were a median 2% above those of a method in VASP, whose static constant erred by about 25% against measured oxides. That one was 1.6 to 1.8 times too high for five of nine films with much La or Zr, and only 0.4 to 0.6 of the four highest measured constants, those of Nb₂O₅, SrTa₂O₆, LaLuO₃ and a bismuth borate.", "electronic_dielectric_constant": 4.83, "static_dielectric_constant": 31.0, "mean_born_charges_e": {"Bi": 4.32, "O": -2.61, "Ta": 6.15}}, "run_times": ["r²SCAN+rVV10 relaxation, perturbation theory with a field and Allen–Feldman sums in our DFT code (97 atoms): 734 s on 16 vCPUs (AMD EPYC)."]}